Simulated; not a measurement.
{"step": "Si–H + H′₂ → Si–H′ + HH′", "site": "a dangling bond on Si, backed by one Ge, one O and one Si", "place": "0.7 Å into the Si₀.₅Ge₀.₅ from interface 2, strained Si₀.₅Ge₀.₅(001) under SiO₂", "stack": "SiO₂ on strained Si₀.₅Ge₀.₅(001)", "series": ["a molecule that takes the H off one passivated site (at H111, a dangling bond on Si, backed by one Ge, one O and one Si) in a stack of SiO₂ on strained Si₀.₅Ge₀.₅(001), by the molecule", "the step X–H + H′₂ → X–H′ + HH′ (X is the site's own atom), at the dangling bonds in a stack of SiO₂ on strained Si₀.₅Ge₀.₅(001)", "X–H + H′₂ → X–H′ + HH′ (X is the site's own atom), at the dangling bond that H111 leaves in a stack of SiO₂ on Si(001) (model 3), and in stacks of the same bonding, by the channel's share of Ge"], "model": "The clean cell has 208 atoms and is 10.9 × 10.9 Å in the plane. It repeats 18 Å of Si₀.₅Ge₀.₅ and 12 Å of amorphous SiO₂, with no vacuum. In the plane the Si₀.₅Ge₀.₅ has r²SCAN's lattice constant of Si (a = 5.444 Å). The alloy is ordered, but its atoms that bond to the film's anions are all Si, and so are those that bear H. Its band edges are those of a 16-atom cell, which in r²SCAN lay within 0.06 eV (about 10% of the gap) of the mean of six random 64-atom ones. The film is one small, fully bonded network of about 2.2 g/cm³, which stands in for the glass. The channel's atoms with one, two and three bonds to O number 2, 5 and 2 at interface 1, and 2, 5 and 0 at interface 2. The cell has the bonds of a model of SiO₂ on Si(001). That is one of 48 networks that were annealed by switching bonds under a model of springs, with six H atoms on chosen sorts of site. The learned potential PET-MAD relaxed the lowest, and r²SCAN chose among eight for a low energy, a clean gap, a small field in the channel and a usual density. The cell was aged until 47 anneals and pushes with PET-MAD proposed nothing that r²SCAN put 0.01 eV lower. r²SCAN then relaxed its atoms and its period. A real interface has many local structures, and this is only one. The disorder of so small a cell leaves a built-in field of about 0.5 V/nm in the film, in HSE06, which shifts its levels with depth.", "method": "Plane-wave PAW DFT in our DFT code, with waves that fade out about a cutoff of 510 eV and end at 561, the one k-point (¼, ¼, ¼) and 0.01 eV of Gaussian smearing. A model of springs sketched routes for this step, with its possible partners and the sides from which they meet. A learned potential followed those, and proposed 3 routes. The meta-GGA r²SCAN took a single point at each one's top, and relaxed the ends of the lowest 2, with all atoms free in a fixed lattice. It ran a climbing-image nudged elastic band of five inner images on 1 of them. The screened hybrid HSE06 then relaxed that route's ends and band again. The values in the double range-separated hybrid HISS are single points on HSE06's structures. The values in r²SCAN+rVV10 and the GGA RPBE are single points on r²SCAN's structures. The periodic images of each stage's fitted dipole are removed by this study's own model of layered dielectrics. Every functional's start, top and end were solved with a search for lower electronic states. This is one step at one site of one model, and another mechanism can be lower. The energies have no vibrations, tunnelling or temperature.", "known_errors": "Against 10 measured activation energies of H₂'s reaction with dangling bonds and of the H's loss, with zero-point terms, HSE06 was 0.35 eV off on average (16% of their size). That missed our marks, but beat predicting no change between like cases. The others' mean misses were: HISS 0.36 eV (17%), r²SCAN 0.39 eV (18%). At the Si and Ge of a channel, its barriers counted from H₂ in the gas were on average 0.33 eV too low (21%), and its energies to free an H atom 0.48 eV too high (18%). Some of the measured barriers count from H₂ dissolved in the oxide, which could move that first error by 0.1 eV (6%) either way. Those are all in Si, SiGe, SiC or SiO₂, and no other material's, passivant's or step's energy was checked. In 162 cases drawn at random, a wider search from another seed found a top over 0.1 eV lower in r²SCAN for 11, by up to 1.05 eV (65% of its barrier). In 124 cases, VASP's r²SCAN barrier on the same structures differed by 0.01 eV on average (0.9%).", "notes": ["In r²SCAN another route's start, with the reactants placed otherwise, lies 0.37 eV under this one's, so the barrier from there is that much higher.", "In r²SCAN another route's end, with the products placed otherwise, lies 0.20 eV under this one's, so the barrier from there is that much higher."], "conventions": "The reaction energy is the end's less the start's. Each is this route's own local minimum, with the reactants or the products side by side, and their lowest form can lie well under it. Atoms keep their numbers in the clean stack, but for added ones and the site's own H, which follow those, and z runs across the layers. Each near atom is given in one periodic image, so a bond may cross the cell's edge. An IAO charge is an atom's charge in our DFT code's intrinsic atomic orbitals.", "bonds_in_HSE06": {"broken": ["Si1–H209", "H210–H211"], "formed": ["Si1–H210", "H209–H211"]}, "barrier_eV": {"HSE06": 1.57, "HISS": 1.77, "r²SCAN": 1.59, "r²SCAN+rVV10": 1.58, "RPBE": 1.48}, "reverse_barrier_eV": {"HSE06": 1.47, "HISS": 1.6, "r²SCAN": 1.39, "r²SCAN+rVV10": 1.38, "RPBE": 1.39}, "reaction_energy_eV": {"HSE06": 0.11, "HISS": 0.18, "r²SCAN": 0.2, "r²SCAN+rVV10": 0.2, "RPBE": 0.08}, "eV over the neutral passivated site alone and H₂ in the gas": {"start": {"HSE06": 0.72, "HISS": 0.67, "r²SCAN": 0.66, "r²SCAN+rVV10": 0.56, "RPBE": 1.02}, "top": {"HSE06": 2.29, "HISS": 2.44, "r²SCAN": 2.24, "r²SCAN+rVV10": 2.14, "RPBE": 2.5}, "end": {"HSE06": 0.83, "HISS": 0.85, "r²SCAN": 0.85, "r²SCAN+rVV10": 0.76, "RPBE": 1.1}}, "agreement_of_the_functionals": {"spread_of_the_barrier": "0.29 eV, or 18% of HSE06's barrier", "all_give_the_reaction_energy_one_sign": true}, "paths": {"HSE06": {"distance_along_it_angstrom": [0.0, 1.28, 2.46, 3.69, 4.97, 5.44, 6.39], "uncorrected_energy_eV": [0.0, 0.13, 0.52, 1.57, 0.19, 0.15, 0.11], "lengths_angstrom": {"Si1–H209": [1.45, 1.46, 1.49, 1.72, 2.33, 2.42, 2.31], "Si1–H210": [2.68, 2.56, 2.34, 1.66, 1.47, 1.47, 1.46], "H209–H211": [1.9, 1.88, 1.73, 1.18, 0.75, 0.75, 0.76], "H210–H211": [0.74, 0.74, 0.74, 0.95, 1.81, 1.94, 2.25]}}, "r²SCAN": {"distance_along_it_angstrom": [0.0, 1.03, 2.0, 2.88, 3.81, 5.07, 5.86], "uncorrected_energy_eV": [0.0, 0.09, 0.26, 0.73, 1.59, 0.3, 0.2], "lengths_angstrom": {"Si1–H209": [1.45, 1.45, 1.46, 1.51, 1.7, 2.31, 2.3], "Si1–H210": [2.7, 2.6, 2.52, 2.24, 1.67, 1.47, 1.47], "H209–H211": [1.91, 1.92, 1.84, 1.66, 1.15, 0.75, 0.76], "H210–H211": [0.74, 0.74, 0.74, 0.75, 0.96, 1.81, 2.27]}}}, "hydrogen's_vibrations_in_r²SCAN": {"moving_atoms_with_all_others_held": ["H209", "H210", "H211"], "harmonic_modes_per_cm": {"start": [251, 406, 545, 561, 631, 678, 849, 2387, 4460], "top": ["1102i", 442, 715, 828, 1060, 1212, 1502, 1883, 2117], "end": [399, 507, 544, 593, 665, 667, 892, 2302, 4033]}, "zero_point_energy_to_add_eV": {"barrier": {"H": -0.062, "D": -0.044}, "reverse_barrier": {"H": -0.052, "D": -0.037}, "reaction_energy": {"H": -0.01, "D": -0.007}}}, "rates": {"about": "Estimates as (kT/h) exp(−barrier/kT), with any zero-point term above, and with no entropy or tunnelling. They are for atoms that already lie as at that end, so the supply of a reactant isn't in them. A barrier under 0.15 eV has none, nor has a path with no top between its ends, or an end that is held or that lies over a dip. The isotope ratio is from the harmonic partition functions of the modes above. An error of 0.1 eV is a factor of 18 at 125 °C, and of 6 at 400 °C.", "forward at 125 °C": {"log10_per_second": {"HSE06": -6.2, "HISS": -8.7, "r²SCAN": -6.4, "r²SCAN+rVV10": -6.3, "RPBE": -5.0}, "spread_in_decades": 3.7, "rate_over_that_with_D_for_every_moving_H": 2.9}, "forward at 400 °C": {"log10_per_second": {"HSE06": 1.9, "HISS": 0.4, "r²SCAN": 1.7, "r²SCAN+rVV10": 1.8, "RPBE": 2.5}, "spread_in_decades": 2.1, "rate_over_that_with_D_for_every_moving_H": 2.4}, "reverse at 125 °C": {"log10_per_second": {"HSE06": -5.0, "HISS": -6.7, "r²SCAN": -4.0, "r²SCAN+rVV10": -3.9, "RPBE": -4.0}, "spread_in_decades": 2.8, "rate_over_that_with_D_for_every_moving_H": 2.4}, "reverse at 400 °C": {"log10_per_second": {"HSE06": 2.5, "HISS": 1.6, "r²SCAN": 3.1, "r²SCAN+rVV10": 3.2, "RPBE": 3.1}, "spread_in_decades": 1.6, "rate_over_that_with_D_for_every_moving_H": 2.1}}, "electrons_in_HSE06": {"gap of Si₀.₅Ge₀.₅, eV": 0.74, "start": {"iao_charges": {"H209": -0.12, "H210": 0.0, "H211": 0.01, "Si1": 0.7}}, "top": {"iao_charges": {"H209": -0.22, "H210": -0.06, "H211": 0.15, "Si1": 0.75}}, "end": {"iao_charges": {"H209": 0.02, "H210": -0.12, "H211": 0.01, "Si1": 0.7}}}, "ends_in_HSE06": {"start": [{"atom": "H209", "bonds_angstrom": {"Si1": 1.454}}, {"atom": "H210", "bonds_angstrom": {"H211": 0.738}}, {"atom": "H211", "bonds_angstrom": {"H210": 0.738}}, {"atom": "Si1", "bonds_angstrom": {"H209": 1.454, "O154": 1.636, "Si10": 2.312, "Ge9": 2.373}, "bond_angles_degrees": [104.1, 107.3, 109.0, 109.6, 113.0, 113.4]}], "end": [{"atom": "H209", "bonds_angstrom": {"H211": 0.761}}, {"atom": "H210", "bonds_angstrom": {"Si1": 1.463}}, {"atom": "H211", "bonds_angstrom": {"H209": 0.761}}, {"atom": "Si1", "bonds_angstrom": {"H210": 1.463, "O154": 1.637, "Si10": 2.356, "Ge9": 2.385}, "bond_angles_degrees": [104.2, 107.1, 108.0, 108.2, 114.0, 115.6]}]}, "near_atoms_in_HSE06_angstrom": {"start": {"H211": [-1.37, 0.04, -1.3], "H210": [-2.1, -0.07, -1.36], "H209": [0.1, -0.72, -0.36], "Si1": [-0.8, -1.45, 0.53], "O187": [1.66, 0.54, -0.68], "Si2": [2.23, 1.65, 0.38], "O154": [-1.76, -2.38, -0.42], "Ge9": [-2.01, 0.08, 1.87], "Si133": [1.86, 0.18, -2.25], "O178": [0.42, -0.02, -2.95], "Si10": [0.62, -2.68, 1.88], "Si12": [0.63, 2.87, 1.64], "O156": [-2.84, 2.02, -0.57], "O207": [-1.13, 2.08, -2.63], "Si17": [-0.63, 1.53, 3.15], "Si142": [-0.72, 0.9, -3.63], "Ge18": [2.03, -1.17, 3.12], "O202": [2.64, -1.22, -2.46], "Si139": [-2.17, 2.92, -1.71], "Ge13": [3.52, 0.25, 1.79], "Si6": [-3.63, 1.28, 0.63], "Si129": [-2.62, -2.85, -1.7], "O189": [-3.32, -1.58, -2.44], "O162": [-1.97, -0.02, -4.08], "Si26": [0.71, 0.21, 4.55], "O184": [-4.67, 0.15, 0.03], "Si136": [-3.47, -0.47, -3.63], "Si19": [-0.71, -3.96, 3.28], "O165": [-4.23, 0.93, -3.26]}, "top, those over 0.1 Å from the start": {"H211": [0.0, 0.0, 0.0], "H210": [-0.62, -0.24, -0.69], "H209": [0.29, -0.06, 1.14], "Si1": [-0.84, -1.24, 0.62], "O187": [1.68, 0.45, -0.75], "O154": [-1.58, -2.26, -0.45], "Ge9": [-2.17, 0.12, 1.98], "Si10": [0.62, -2.62, 1.79], "O156": [-2.76, 1.79, -0.62], "Si139": [-2.15, 2.81, -1.69], "Si129": [-2.51, -2.77, -1.67], "O189": [-3.23, -1.5, -2.39]}, "end, those over 0.1 Å from the start": {"H211": [0.38, 0.4, 1.36], "H210": [-0.26, -0.53, -0.58], "H209": [0.88, -0.17, 1.35], "Si1": [-0.88, -1.35, 0.46], "Si10": [0.61, -2.6, 1.79], "O156": [-2.75, 1.8, -0.62], "Si139": [-2.14, 2.82, -1.69]}}, "run_times": ["r²SCAN relaxation in our DFT code (208 atoms): 57 s on 16 vCPUs (AMD EPYC).", "r²SCAN single point with a search for lower states in our DFT code, 4 runs (208 to 210 atoms): 113 to 292 s each on 16 vCPUs (AMD EPYC, Intel Xeon).", "sketches of the reaction's routes from a model of springs: 4 s on 2 vCPUs (AMD EPYC).", "searches for saddles and their ends with a learned potential, and not DFT (210 atoms): 63 s on one shared H100.", "r²SCAN single point in our DFT code, 3 runs (210 atoms): 47 to 56 s each on 16 vCPUs (AMD EPYC, Intel Xeon).", "r²SCAN relaxation of a reaction's end in our DFT code, 4 runs (210 atoms): 110 to 373 s each on 16 vCPUs (AMD EPYC, Intel Xeon).", "r²SCAN elastic band in our DFT code (210 atoms): 1,221 s on 16 vCPUs (Intel Xeon).", "HSE06 relaxation in our DFT code (208 atoms): 292 s on 16 vCPUs (AMD EPYC).", "HSE06 single point with a search for lower states in our DFT code (208 atoms): 31 s on one H200.", "HSE06 relaxation of a reaction's end in our DFT code, 2 runs (210 atoms): 437 to 784 s each on 16 vCPUs (AMD EPYC 9755, Intel Xeon).", "HSE06 elastic band in our DFT code (210 atoms): 2,447 s on 32 vCPUs (AMD EPYC 9755).", "HSE06 single point with a search for lower states in our DFT code, 3 runs (210 atoms): 629 to 834 s each on 32 vCPUs (AMD EPYC, Intel Xeon).", "HISS single point with a search for lower states in our DFT code, 3 runs (210 atoms): 705 to 1,079 s each on 32 vCPUs (AMD EPYC, Intel Xeon).", "HISS single point with a search for lower states in our DFT code (208 atoms): 64 s on one H100.", "RPBE single point with a search for lower states in our DFT code, 4 runs (208 to 210 atoms): 84 to 241 s each on 16 vCPUs (AMD EPYC, Intel Xeon).", "r²SCAN+rVV10 single point with a search for lower states in our DFT code, 4 runs (208 to 210 atoms): 103 to 618 s each on 16 vCPUs (AMD EPYC, Intel Xeon).", "r²SCAN displacements of hydrogen in our DFT code, 3 runs (210 atoms): 619 to 771 s each on 16 vCPUs (Intel Xeon)."]}